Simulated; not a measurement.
{"formula": "K2AuAsI6", "space_group": "R3", "property": "orbital make-up of the electronic states", "method": {"name": "r²SCAN+rVV10, with Löwdin's projections of the states", "program": "our DFT code", "known_error": "In our tests on 61 crystals, our DFT code and VASP agreed within 0.05 eV on a centre and 1 point on a share nine times in ten, but another choice of orbitals often changes a share by 10 to 60% of itself, and typically moves a centre by 0.1 eV, or by 0.3 for an early metal's d and 0.7 for a metal's p."}, "notes": ["Our DFT code projects the states on free atoms' orbitals, made orthogonal by Löwdin's method, and our own script averages over energy, so counts and shares are approximate.", "A shell's centre is the mean energy of the middle 80% of its filled states, over all its element's atoms, and its marks are the means around their 10% and 90% points. Its count includes its share of the bonds, so a formally empty shell has one too.", "Energies are from the valence-band top, and states are counted down to −12 eV, or −17 for K 3p, As 4s, As 4p and I 5p. A shell may have gaps between its marks, so its centre is a mean and needn't be a level. Weight in a distant band can pull a mark far out, and the centre too.", "The shares of the highest filled and the lowest empty state are means over any states that are degenerate with them. Those within 0.3 eV can differ, since a flatter band nearby can outweigh that state.", "The rest of the states lies in shells that aren't named, such as most elements' outer s, or in no orbital, as between the atoms. Most metals' empty p shells aren't projected on, so their neighbours' counts and shares take in part of that weight.", "These states are calculated without spin–orbit coupling, which would split Au 5d and I 5p.", "The remaining notes are on the crystal's structure and ground state.", "In our tests on compounds of Rh, Ir, Pd, Pt or Au with oxygen or a halogen, the gap in r²SCAN+rVV10 was typically 30 to 50% narrower than HSE06's, which may itself be too wide.", "With spin–orbit coupling a gap in r²SCAN+rVV10 is usually too narrow, so it needn't be nearer the real one than the gap without."], "caution": "The crystal's structure or ground state is in some doubt; see the notes after the results.", "structure": {"cell": {"a": 8.267, "c": 19.526}, "sites": [["K", "3a", 0, 0, 0], ["K", "3a", 0, 0, 0.4774], ["Au", "3a", 0, 0, 0.182], ["As", "3a", 0, 0, 0.7494], ["I", "9b", 0.0271, 0.6055, 0.5178], ["I", "9b", 0.0982, 0.3524, 0.343]], "relaxed_in": "r²SCAN+rVV10", "starting_structure": "a calculated one from the Alexandria database"}, "values": {"filled_shells": {"K 3p": {"electrons_per_atom": 6.0, "centre_eV": -13.28, "lower_mark_eV": -13.4, "upper_mark_eV": -13.2}, "Au 5d": {"electrons_per_atom": 9.8, "centre_eV": -2.55, "lower_mark_eV": -3.9, "upper_mark_eV": -0.6}, "As 4s": {"electrons_per_atom": 2.0, "centre_eV": -10.22, "lower_mark_eV": -13.4, "upper_mark_eV": -2.6}, "As 4p": {"electrons_per_atom": 2.7, "centre_eV": null, "lower_mark_eV": null, "upper_mark_eV": -2.0}, "I 5p": {"electrons_per_atom": 5.3, "centre_eV": -1.74, "lower_mark_eV": -3.9, "upper_mark_eV": -0.4}}, "shares_within_0.3_eV_of_the_valence_band_top_percent": {"I 5p": 71, "Au 5d": 23, "As 4s": 3, "As 4p": 1, "the rest": 3}, "shares_within_0.3_eV_of_the_conduction_band_bottom_percent": {"As 4p": 44, "I 5p": 34, "Au 5d": 1, "As 4s": 1, "the rest": 20}, "shares_of_the_highest_filled_state_percent": {"I 5p": 70, "Au 5d": 27, "As 4p": 1, "the rest": 2}, "shares_of_the_lowest_empty_state_percent": {"As 4p": 42, "I 5p": 32, "As 4s": 1, "Au 5d": 1, "the rest": 24}}, "ground_state": {"method": "r²SCAN+rVV10", "program": "our DFT code", "energy_above_hull_meV_per_atom": 55, "magnetic_order": "none"}, "notes_on_the_results": {"notes": ["Part of As 4p lies far down, among the s bands, which pull its lower mark down to −9.6 eV, and can pull its centre too, which comes out at −4.04 eV, so neither is given as a value.", "The highest energy at which K 3p holds most of the states is −13.06 eV, and the next band begins 0.65 eV above that.", "The remaining notes are on the crystal's structure and ground state.", "The crystal's relaxation moved far from the starting structure."]}, "run_times": {"this_property": ["Our DFT code, r²SCAN+rVV10 single point with density of states (10 atoms, 4×4×4 k-mesh, 9×9×9 k-mesh for the density of states): 83 s on 16 vCPUs (Intel Xeon)."]}}